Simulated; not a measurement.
{"formula": "PdS", "space_group": "P4_2/m", "property": "core-level binding energy in X-ray photoemission", "of": {"line": "S 2p3/2"}, "method": {"name": "HSE06 without the valence electrons' spin–orbit coupling, with a core electron taken out of one atom in a supercell of 32 atoms, and the valence electrons relaxed (ΔSCF)", "program": "dft", "known_error": "In our tests without moments, this calculation in HSE06 missed 25 measured lines of B to Ti by 0.45 eV on average, mostly on the low side."}, "notes": ["The hole leaves the supercell charged. The DFT code adds 0.13 eV for its periodic images, with the electrons' permittivity of 18.6 to 22.0 that it gives in r²SCAN.", "Counted from the valence band's top, an energy tells as much of that top as of the atom's charge, and a spectrum that is counted from the Fermi level would lie higher.", "The energies are the calculation's own, with no measured line to set their scale. In the supercell, the DFT code's search for a lower state of the electrons was off. Satellites, vibrations and surfaces are left out."], "caution": "The crystal's structure or ground state is in some doubt; see the notes after the results.", "structure": {"cell": {"a": 6.474, "c": 6.636}, "sites": [["Pd", "2c", 0, 0.5, 0], ["Pd", "2e", 0, 0, 0.25], ["Pd", "4j", 0.468, 0.2574, 0], ["S", "8k", 0.193, 0.308, 0.2287]], "relaxed_in": "r²SCAN", "starting_structure": "a measured one from the Crystallography Open Database"}, "values": {"binding_energy_from_the_valence_band_top_eV": 160.62, "counted_from": "the valence band's top"}, "ground_state": {"method": "r²SCAN", "program": "dft", "energy_above_hull_meV_per_atom": 0, "magnetic_order": "none"}, "notes_on_the_results": {"notes": ["The same calculation in plain r²SCAN gives 163.06 eV. Part of that difference is the core's own, and alike in all of the element's crystals.", "The remaining notes are on the crystal's structure and ground state.", "In r²SCAN, a gap as narrow as this crystal's is often half the real one, or less."]}, "run_times": {"this_property": ["HSE06 single point (16 atoms, 32 k-points): 33 s on 16 vCPUs (AMD EPYC).", "r²SCAN DFPT permittivity and Born charges with their ground state (16 atoms, 128 k-points, 360-point k-mesh for the field's response in a reduced basis): 3.8 min on 16 vCPUs (AMD EPYC).", "pydefect, image-charge correction: 2 s on 4 vCPUs (Intel Xeon).", "HSE06 ΔSCF core-level binding energy from a ground state and a spin-polarised core-hole run (32 atoms, 16 k-points): 27 min on 16 vCPUs (AMD EPYC).", "r²SCAN single point (16 atoms, 32 k-points): 11 s on 4 vCPUs (AMD EPYC).", "r²SCAN ΔSCF core-level binding energy from a ground state and a spin-polarised core-hole run (32 atoms, 16 k-points): 60 s on 16 vCPUs (AMD EPYC).", "Together these used 8.6 vCPU-hours."]}}